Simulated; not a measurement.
{"formula": "HgCN2", "space_group": "P2_1/c", "property": "band gap", "method": {"name": "HSE06, without phonons or spin–orbit coupling, but for the values that name the coupling", "program": "dft", "known_error": "In our tests on 150 semiconductors to which it gave 1 to 4 eV, HSE06 missed the measured gap by 0.3 eV on average, and was up to about 1 eV too narrow in ionic ones."}, "notes": ["HSE06's band edges were sought on its k-mesh, at points where the ground state's bands lie at or near their edges, and where its own levels pointed to a narrower gap. So a place that symmetry doesn't fix is usually taken from those bands, and is only rough.", "The change that spin–orbit coupling makes to the gap is from HSE06 made self-consistent with it.", "Coordinates of k are in the reciprocal axes of the conventional cell."], "caution": "The crystal's structure or ground state is in some doubt; see the notes after the results.", "values": {"band_gap_eV": 3.22, "gap_type": "indirect", "valence_top_at": "near k = (0.38, 0, −0.33)", "conduction_bottom_at": "near k = (0, 0.25, 0)", "least_direct_gap_eV": 3.42, "least_direct_gap_at": "near k = (0.07, 0, −0.06)", "band_gap_with_spin_orbit_eV": 3.21, "least_direct_gap_with_spin_orbit_eV": 3.42}, "structure": {"cell": {"a": 5.488, "b": 6.997, "c": 6.724, "beta": 111.48}, "sites": [["Hg", "4e", 0.0075, 0.1138, 0.2557], ["C", "4e", 0.434, 0.6386, 0.7753], ["N", "4e", 0.1835, 0.6385, 0.7086], ["N", "4e", 0.3344, 0.1365, 0.6702]], "relaxed_in": "r²SCAN+rVV10", "starting_structure": "a calculated one from the Materials Project"}, "ground_state": {"method": "r²SCAN+rVV10", "program": "dft", "energy_above_hull_meV_per_atom": 439, "band_gap_eV": 2.2, "band_gap_with_spin_orbit_eV": 2.19, "magnetic_order": "none"}, "notes_on_the_results": {"notes": ["The remaining notes are on the crystal's structure and ground state.", "Another structure of this formula, one from the Materials Project in space group Pbca, lies 29 meV per atom below the crystal."]}, "run_times": {"this_property": ["HSE06 single point with band energies, 2 runs (16 atoms, bands at 3 k-points): 35 s (20 k-points) and 43 s (40 k-points) on 16 vCPUs (AMD EPYC).", "HSE06+SOC single point with band energies (16 atoms, 20 k-points, bands at 3 k-points): 3.3 min on 16 vCPUs (AMD EPYC).", "Together these used 73 vCPU-minutes."]}}